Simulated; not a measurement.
{"property": "XPS core-level shifts at a defect", "host": "α-Al₂O₃", "formula": "Al2O3", "space_group": "R-3c", "defect": "Zn on a site of Al next to an interstitial Cu", "symbol": "Zn_Al–Cu_i(0)", "charge": 0, "series": ["Core-level shifts of Zn in α-Al₂O₃", "Core-level shifts of Cu in α-Al₂O₃", "Core-level shifts of the host's atoms around a guest on a site of Al next to an interstitial Cu in α-Al₂O₃"], "method": "Every value is calculated by DFT, and not measured, in the plane-wave PAW program VASP 6.6.1. The cell has 190 sites, on a lattice from r²SCAN in our DFT code, with one mean-value k-point, a cutoff of 410 eV, a finer grid for the density than usual and the PAW files Al_GW, Cu, O and Zn. The start is the lowest state of this charge in an earlier search of many sites, shapes and spins, in r²SCAN and HSE06. Its relaxation is in the meta-GGA r²SCAN, as a closed shell. That state's bonds, charges and core levels are used to choose at most three atoms, within 5.5 Å of the defect. On that structure, r²SCAN, the screened hybrid HSE06 and the GGA PBEsol give each one's binding energy as the difference of two total energies (ΔSCF), without and with a whole core hole. Its electron leaves the cell, the valence electrons relax, and the atoms and the other core electrons are held. The hole has no spin, and there is no spin–orbit coupling. Such an energy holds a constant of the PAW file, so only its shift is given, from a reference in the same supercell. Our own code aligns each cell with the perfect one by its far atoms' core levels, and takes out the potential of a charged defect's images, as Kumagai and Oba's point charges (Phys. Rev. B 89, 195205) in the crystal's calculated static permittivity. Bader charges are from critic2, with the smooth valence density summed in the whole density's basins, so they can differ from all-electron ones. The warm-ups start from neutral atoms' density, which in a charged cell draws a harmless warning from VASP's mixer (BRMIX).", "definitions": "A positive shift is to a higher binding energy. It's that between two peaks of one sample, with one Fermi level, in the limit of few defects. A defect that moves the Fermi level also moves all the peaks together, which isn't counted. A charged defect's own potential is counted, with no screening by free carriers or by a nearby defect of the other sign. The initial-state part is from the Kohn–Sham core level in the ground state, and the screening part is the rest, which is negative where the electrons screen the hole better than at the reference. The final state is the one that an SCF with a closed shell reached, and there are no satellites, widths or intensities. Few atoms lie beside a dilute defect, so a shift doesn't show that its peak could be seen. A small v is a vacancy.", "lab_check": "This method missed its lab check, whose mark was a mean miss of 25%. On 36 shifts of a host's atom with one or two known bonds changed, r²SCAN's mean miss was 0.63 eV, or 56% of the measured shifts' mean size (59% in HSE06 and 52% in PBEsol). Of the 34 that were measured at 0.3 eV or more, it gave 33 the right sign and 1 almost no shift, but it gave the smaller shift of Si–H in silicon the wrong sign. All are lines of O, C, Si, Ge or As, so no metal's line was checked, and none was measured at a lone defect in a bulk crystal. They are of the same bond at a surface, at an interface or in a film, where its strain, screening and charge differ. Our shift was too large in 13 of the 14 where our defect was charged (mostly O–H), and too small in 15 of the 22 where it was neutral. On 6 shifts between two forms of a guest, mostly in heavily doped or implanted samples, r²SCAN's mean miss was 2.55 eV (89%), with every sign right. Most of that miss is from two shifts in SiO₂ between forms of opposite charge, which it made about 2.5 times too large.", "known_error": "In our tests in r²SCAN, a cell about twice as large moved 35 shifts at 16 charged defects by a mean 0.02 eV (1.5% of their mean size) and at most 0.08, and 12 shifts at 6 neutral ones by a mean 0.04 eV (6%) and at most 0.15, at a deep defect in silicon. A cutoff of 600 eV with harder PAW files for the light elements moved 20 shifts by a mean 0.01 eV (0.7%). Like atoms' core levels in the perfect cells differ by up to 0.04 eV, and mostly by under 0.01, so a shift of under 0.1 eV means little. Searching 61 defects again, with three times the random moves, found a lower state at 7 of their 183 stable charges (4%).", "notes": ["In our tests on a few gas molecules, the frozen core of this PAW file for Al put two Al 2p shifts a mean 0.15 eV (12%) off all-electron ΔSCF's in PySCF."], "lines": [{"line": "Zn 2p", "atom": "Zn1", "which": "the defect's own Zn", "neighbours_in_r²SCAN": "6 O at 1.89 to 2.33 Å", "Bader_charge_in_r²SCAN_e": 1.32, "against": "the line of Zn_Al(-1) in the same crystal", "shift_eV": {"r²SCAN": 0.83, "HSE06": 0.82, "PBEsol": 0.79}, "agreement_between_methods": "The three methods agree on the sign. They span 0.04 eV, or 5% of their mean size.", "parts_in_r²SCAN_eV": {"initial_state": 0.98, "screening": -0.15}, "alignment_and_images_included_in_r²SCAN_eV": 0.43, "reference_sites_in_r²SCAN": [{"neighbours": "6 O at 1.94 to 2.19 Å", "Bader_charge_e": 1.35}]}, {"line": "Cu 2p", "atom": "Cu2", "which": "the defect's own Cu", "neighbours_in_r²SCAN": "6 O at 2.00 to 2.14 Å and 2 Al at 2.17 to 2.31 Å", "Bader_charge_in_r²SCAN_e": 0.54, "against": "the line of Cu_Al(-2) in the same crystal", "shift_eV": {"r²SCAN": 2.44, "HSE06": 2.49, "PBEsol": 2.37}, "agreement_between_methods": "The three methods agree on the sign. They span 0.12 eV, or 5% of their mean size.", "parts_in_r²SCAN_eV": {"initial_state": 2.42, "screening": 0.02}, "alignment_and_images_included_in_r²SCAN_eV": 0.75, "reference_sites_in_r²SCAN": [{"neighbours": "3 O at 1.93 Å", "Bader_charge_e": 0.68}]}, {"line": "Al 2p", "atom": "Al12", "which": "the Al whose bonds the defect changes most, or one of several such, which is on or near a site of its own, 2.2 Å from the nearest part of the defect", "neighbours_in_r²SCAN": "6 O at 1.78 to 2.17 Å and 1 Cu at 2.17 Å", "Bader_charge_in_r²SCAN_e": 2.48, "against": "the line of Al in the perfect crystal", "shift_eV": {"r²SCAN": -0.32, "HSE06": -0.2, "PBEsol": -0.29}, "agreement_between_methods": "The three methods agree on the sign. They span 0.12 eV, or 44% of their mean size.", "parts_in_r²SCAN_eV": {"initial_state": -0.08, "screening": -0.24}, "alignment_and_images_included_in_r²SCAN_eV": 0.06, "reference_sites_in_r²SCAN": [{"neighbours": "6 O at 1.86 to 1.97 Å", "Bader_charge_e": 2.52}]}], "structure_in_r²SCAN": {"shape": "One Zn lies 0.42 Å from a 6-fold site of Al, with 6 O at 1.89 to 2.33 Å. One Cu lies between the sites, with 6 O at 2.00 to 2.14 Å and 2 Al at 2.17 to 2.31 Å. Those two atoms are 4.79 Å apart.", "largest_force_eV_per_Å": 0.03, "nearest_and_most_shifted_atoms": {"columns": "atom, x, y and z (Å from the defect's middle), Bader charge (e), and initial-state shift (eV; Al 2p, Cu 2p, O 1s and Zn 2p) from its own site in the perfect crystal, or for one of the defect's own atoms from its reference", "rows": ["Zn1 0.001 0.001 -2.393 +1.32 +0.98", "Cu2 -0.001 -0.001 2.393 +0.54 +2.42", "O3 -1.022 1.521 -2.873 -1.58 -0.19", "O4 -0.804 -1.644 -2.873 -1.58 -0.19", "O5 1.829 0.127 -2.872 -1.58 -0.19", "O6 -0.969 -1.488 1.461 -1.62 +0.30", "O7 -0.803 1.585 1.462 -1.62 +0.30", "O8 1.774 -0.095 1.462 -1.62 +0.30", "O9 -1.674 0.084 3.725 -1.66 +0.42", "O10 0.767 -1.491 3.725 -1.66 +0.42", "O11 0.911 1.410 3.724 -1.66 +0.42", "Al12 0.001 0.001 0.222 +2.48 -0.08", "Al13 0.001 0.001 4.705 +2.51 +0.29", "O14 0.770 1.350 -0.653 -1.64 -0.25", "O15 -1.553 -0.007 -0.652 -1.64 -0.25", "O16 0.785 -1.341 -0.652 -1.64 -0.25"]}, "references": {"Cu_Al(-2)": "One Cu lies 0.54 Å from a 6-fold site of Al, with 3 O at 1.93 Å.", "Zn_Al(-1)": "One Zn lies on a 6-fold site of Al, with 6 O at 1.94 to 2.19 Å."}, "primitive_cell_Å": ["-4.7596 0.0000 0.0000", "2.3798 -4.1219 0.0000", "-2.3798 1.3740 4.3321"], "supercell_matrix": [[-2, -3, -1], [0, 2, -1], [3, 0, -1]], "nearest_image_Å": 12.7}, "run_times": ["r²SCAN relaxation in VASP, with core levels and a triplet's single point, 3 runs (190 to 191 atoms): 609 to 1,154 s each on 16 vCPUs (AMD EPYC).", "r²SCAN relaxation of the perfect cell in VASP, with core levels (190 atoms): 185 s on 16 vCPUs (Intel Xeon).", "r²SCAN single point in VASP, and its Bader charges in critic2, 4 runs (190 to 191 atoms): 337 to 459 s each on 16 vCPUs (AMD EPYC, Intel Xeon).", "r²SCAN single points without a core hole and with each, in VASP, from a semilocal warm-up, 5 runs (190 to 191 atoms): 408 to 913 s each on 16 vCPUs (AMD EPYC, Intel Xeon).", "HSE06 single point without a core hole, in VASP, from a semilocal warm-up, 4 runs (190 to 191 atoms): 898 to 1,252 s each on 16 vCPUs (AMD EPYC, Intel Xeon).", "HSE06 single point with a core hole, in VASP, from a semilocal warm-up, 7 runs (190 to 191 atoms): 964 to 1,619 s each on 16 vCPUs (AMD EPYC, Intel Xeon).", "PBEsol single points without a core hole and with each, in VASP, from a semilocal warm-up, 5 runs (190 to 191 atoms): 172 to 545 s each on 16 vCPUs (AMD EPYC, Intel Xeon).", "PBEsol single point without a core hole, in VASP, from a semilocal warm-up (190 atoms): 137 s on 16 vCPUs (AMD EPYC)."]}